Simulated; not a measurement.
{"formula": "Mg5NiPd4", "space_group": "P4/mmm", "property": "magnetic ground state among collinear orders", "method": {"name": "r²SCAN", "program": "dft", "known_error": "On metals of V to Ni other than oxides and halides in our tests, it told rightly whether a magnet has a net moment or is an antiferromagnet in 82 of 96, made strong magnets' net moments 14% too large on average, and gave moments to 13 of 22 that have no magnetic order. Its competing phases and elements may have used any of our builds. Put on one zero, their energies agreed within 0.13 meV per atom in nine of ten, but about one magnetic run in fifty ended in another state."}, "notes": ["The moments are spins alone, and a site's is that within a sphere whose radius is about 0.4 of its atom's shortest bond.", "The polarisation is averaged over about 0.1 eV.", "Moments that are too large can reverse the polarisation's sign, as they do in iron.", "In our tests r²SCAN made most magnetic metals' net moments too large, a few by over half. A weak moment can be several times too large, and even a large one may not be real."], "caution": "Some of these results are doubtful; see the notes after them.", "structure": {"cell": {"a": 3.041, "c": 16.537}, "sites": [["Mg", "1a", 0, 0, 0], ["Mg", "2g", 0, 0, 0.2049], ["Mg", "2g", 0, 0, 0.4077], ["Ni", "1d", 0.5, 0.5, 0.5], ["Pd", "2h", 0.5, 0.5, 0.1027], ["Pd", "2h", 0.5, 0.5, 0.3068]], "relaxed_in": "r²SCAN", "starting_structure": "a calculated one from the Alexandria database"}, "values": {"magnetic_order": "ferromagnetic", "kind_of_order_is_decided_in_this_method": false, "net_moment_μB_per_formula_unit": 0.17, "magnetisation_T": 0.013, "site_moments_μB": {"Ni": 0.25}, "spin_polarisation_at_fermi_level_percent": 8, "list_of_orders": [{"order": "parallel spins", "energy_meV_per_magnetic_atom": 0}, {"order": "spins opposed in all of the Ni–Ni pairs at 16.66 Å", "energy_meV_per_magnetic_atom": 0.1}, {"order": "no moments", "energy_meV_per_magnetic_atom": 5.2}]}, "ground_state": {"method": "r²SCAN", "program": "dft", "energy_above_hull_meV_per_atom": 16}, "notes_on_the_results": {"notes": ["By their coarse meshes of k-points, the list's energies can be several meV off.", "The magnetic order is undecided, since the lowest states are too close to rank with confidence. The values are for one of them. DFT often gives a metal weak moments that the real one lacks, so this one's may not be real.", "No state is clearly lower than this one, of those found from 11 collinear starts. The list's distances and energies, per Ni, are from rougher runs with fewer k-points, on the structure relaxed from parallel spins. With the two compared states relaxed and with the full k-points, the best other state lies 0.2 meV per Ni higher. One rougher run, whose opposed spins are slight within the atomic spheres, ended 3.3 meV per Ni above parallel spins, and isn't counted among the other states."]}}